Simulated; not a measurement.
{"formula": "CsRb3K2Bi2", "space_group": "P3m1", "property": "relaxed structure and formation energy", "method": {"name": "r²SCAN+rVV10", "program": "dft"}, "notes": ["A learned potential took the relaxation's first steps, and DFT finished it. No distortion of lower symmetry was looked for, except any that an order of spins or orbitals brings, so the crystal may be unstable against one.", "The hull is built from a list of measured and predicted phases of these elements, in the same method. Most of those were relaxed by a learned potential and then loosely by DFT, which in a few left the potential's cell as it was.", "Without spin–orbit coupling, which lowers free atoms of Tl, Pb, Bi and Po, the cohesive energy is too high.", "A label such as Rb1 counts that element's sites, in the structure's order.", "The formation energy is relative to bcc Cs, bcc Rb, bcc K and rhombohedral Bi.", "Our list of phases has no other structure of this formula, so none was compared.", "Without spin–orbit coupling, the gap in r²SCAN+rVV10 of a compound of Pb, Bi or Po can be far wider than the real one, as it is in PbTe and Bi₂Te₃.", "With spin–orbit coupling a gap in r²SCAN+rVV10 is usually too narrow, so it needn't be nearer the real one than the gap without."], "caution": "Some of these results are doubtful; see the notes after them.", "structure": {"cell": {"a": 6.244, "c": 11.581}, "sites": [["Cs", "1a", 0, 0, 0], ["Rb", "1a", 0, 0, 0.3314], ["Rb", "1b", "1/3", "2/3", 0.4973], ["Rb", "1b", "1/3", "2/3", 0.8295], ["K", "1c", "2/3", "1/3", 0.1719], ["K", "1c", "2/3", "1/3", 0.6565], ["Bi", "1a", 0, 0, 0.6601], ["Bi", "1b", "1/3", "2/3", 0.1685]], "relaxed_in": "r²SCAN+rVV10", "before_relaxation": {"source": "a calculated one from the Open Quantum Materials Database", "space_group": "P3m1", "cell": {"a": 6.335, "c": 11.89}, "sites": [["Cs", "1a", 0, 0, 0], ["Rb", "1a", 0, 0, 0.3345], ["Rb", "1b", "1/3", "2/3", 0.4977], ["Rb", "1b", "1/3", "2/3", 0.8283], ["K", "1c", "2/3", "1/3", 0.1749], ["K", "1c", "2/3", "1/3", 0.661], ["Bi", "1a", 0, 0, 0.6621], ["Bi", "1b", "1/3", "2/3", 0.17]]}}, "values": {"formation_energy_eV_per_atom": -0.505, "energy_above_hull_meV_per_atom": 19, "cohesive_energy_eV_per_atom": 1.78, "band_gap_eV": 0.27, "gap_is_direct": false, "least_direct_gap_eV": 0.36, "density_g_per_cm3": 3.76, "volume_Å3_per_atom": 48.87, "magnetic_order": "none", "formation_energy_with_spin_orbit_eV_per_atom": -0.5, "band_gap_with_spin_orbit_eV": 0.0, "states_at_fermi_level_with_spin_orbit_per_eV_per_atom": null, "dimensions_of_bonding": 3, "is_polar": true, "nearest_neighbours_Å": {"K–Bi": 3.6, "Rb–Bi": 3.81, "Cs–Rb": 3.84, "Rb–Rb": 3.85}, "neighbours": {"Cs": "4 Rb (1 at 3.84 and 3 at 4.11 Å), 4 Bi (1 at 3.94 and 3 at 4.10 Å) and 3 K at 4.12 Å", "Rb1": "4 Bi (1 at 3.81 and 3 at 4.07 Å), 1 Cs at 3.84 Å, 3 K at 4.05 Å and 3 Rb at 4.08 Å", "Rb2": "4 Bi (1 at 3.81 and 3 at 4.07 Å), 4 Rb (1 at 3.85 and 3 at 4.08 Å) and 3 K at 4.05 Å", "Rb3": "1 Rb at 3.85 Å, 4 Bi (1 at 3.93 and 3 at 4.10 Å), 3 Cs at 4.11 Å and 3 K at 4.12 Å", "K1": "3 Bi at 3.60 Å, 3 Rb at 4.05 Å and 3 Cs at 4.12 Å", "K2": "3 Bi at 3.60 Å and 6 Rb (3 at 4.05 and 3 at 4.12 Å)", "Bi1": "3 K at 3.60 Å, 7 Rb (1 at 3.81, 3 at 4.07 and 3 at 4.10 Å) and 1 Cs at 3.94 Å", "Bi2": "3 K at 3.60 Å, 5 Rb (1 at 3.81, 1 at 3.93 and 3 at 4.07 Å) and 3 Cs at 4.10 Å"}, "lowest_mixture_of_other_formulas": [{"formula": "CsRb2Bi", "space_group": "Fm-3m", "share_of_atoms": 0.5, "formation_energy_eV_per_atom": -0.526, "structure_is_from": "the Materials Project"}, {"formula": "RbK2Bi", "space_group": "Fm-3m", "share_of_atoms": 0.5, "formation_energy_eV_per_atom": -0.521, "structure_is_from": "the Materials Project"}], "energy_above_that_mixture_meV_per_atom": 19}, "notes_on_the_results": {"notes": ["The values with spin–orbit coupling rest on a further run, with no atom moved. All the others leave it out. Its states at the Fermi level have no value with spin–orbit coupling, since the mesh of k-points doesn't resolve so few.", "With a gap as narrow as this crystal's, r²SCAN+rVV10 can put the wrong valley lowest, as it does in Ge.", "No moments survive from a start with parallel spins.", "The band gap is indirect, from M to Γ. The least direct gap lies at Γ.", "With spin–orbit coupling any gap is at most 0.03 eV."], "on_the_method": {"known_error": "On compounds with a large volume per atom in our tests, it missed measured formation enthalpies by 0.06 eV per atom and volumes by 1.7% on average. Its competing phases and elements may have used any of our builds. Put on one zero, their energies agreed within 0.13 meV per atom in nine of ten, but about one magnetic run in fifty ended in another state."}}, "run_times": {"relaxation_and_ground_state": ["The learned potential PET-MAD, first guess at the structure, which DFT may not use (8 atoms): 10 s on 4 vCPUs (Intel Xeon).", "r²SCAN+rVV10 single point, 4 runs (8 atoms, 36 k-points): from 11 s (light settings) to 32 s (spin-polarised) on 4 vCPUs (Intel Xeon), summing to 82 s.", "r²SCAN+rVV10 relaxation, 2 runs (8 atoms): 9 s (144 k-points, 2 steps) and 12 s (75 k-points, 6 steps) on 16 vCPUs (Intel Xeon).", "r²SCAN+rVV10 single point with band energies (8 atoms, 75 k-points, bands at 68 k-points): 16 s on 16 vCPUs (Intel Xeon).", "r²SCAN+rVV10 single point with band energies (8 atoms, 75 k-points, bands at 35 k-points): 41 s on 4 vCPUs (Intel Xeon).", "r²SCAN+rVV10+SOC single point with band energies (8 atoms, 36 k-points, bands at 9 k-points): 19 s on 16 vCPUs (Intel Xeon).", "r²SCAN+rVV10+SOC single point with density of states (8 atoms, 75 k-points, 600-point k-mesh for the density of states): 83 s on 16 vCPUs (Intel Xeon).", "Together these used 46 vCPU-minutes."]}}